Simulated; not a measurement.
{"formula": "TiS2", "space_group": "P6_3mc", "property": "Seebeck coefficient against doping and temperature", "of": {"carriers": "electrons"}, "method": {"name": "Boltzmann equation at a constant relaxation time, on r²SCAN's bands with spin–orbit coupling and without rVV10", "program": "The DFT code and BoltzTraP2 26.3.1", "known_error": "In our tests on 18 doped crystals with gaps under 1 eV in r²SCAN, it missed 76 measured coefficients by 24 μV/K in the median, and nine in ten by under 100. Our checks add no k-points between the lines that a note describes, so a value can occasionally be off by several times what they show, above all where many bands cross near an edge, as in a supercell."}, "notes": ["The undoped values hang on the gap, and the coefficient above all on the assumption that electrons and holes have the same relaxation time.", "Each mass is that of one parabolic band with as many electrons and the same conductivity or Seebeck coefficient. Those are of the electrons alone, and count the undoped crystal's own among them.", "While one sign of carrier conducts, the coefficient depends on how the relaxation time changes with energy, and not on its length. The second set of values has scattering in proportion to the density of states, which in doped crystals missed measurements by more, nearly always falling short, and sometimes had the wrong sign.", "Doping only moves the Fermi level in the static crystal's bands, which is crude at 10²¹ per cm³. Phonon drag and polarons are left out, and whether the crystal can be so doped or so heated isn't calculated."], "caution": "Some of these results are doubtful; see the notes after them.", "structure": {"cell": {"a": 3.411, "c": 11.697}, "sites": [["Ti", "2b", "1/3", "2/3", 0], ["S", "2a", 0, 0, 0.1205], ["S", "2b", "1/3", "2/3", 0.3801]], "relaxed_in": "r²SCAN+rVV10", "starting_structure": "a calculated one from the Open Quantum Materials Database"}, "values": {"net_doping_per_cm3": [1e+18, 1e+19, 1e+20, 1e+21], "seebeck_coefficient_microvolt_per_K": {"300 K": [-61, -464, -296, -112], "600 K": [82, 26, -278, -168], "900 K": [61, 50, -73, -194]}, "seebeck_coefficient_with_scattering_by_density_of_states_microvolt_per_K": {"300 K": [356, -19, -255, -99], "600 K": [181, 189, 100, -140], "900 K": [136, 137, 139, -97]}, "seebeck_coefficient_by_axis_microvolt_per_K": {"a": {"300 K": [-62, -465, -297, -112], "600 K": [75, 19, -280, -168], "900 K": [45, 34, -87, -195]}, "c": {"300 K": [null, -411, -252, null], "600 K": [337, 304, null, null], "900 K": [354, 354, 323, null]}}, "conductivity_over_relaxation_time_1e18_per_ohm_m_s": {"300 K": [0.11, 0.35, 3.4, 32], "600 K": [2.4, 2.3, 3.7, 30], "900 K": [8.0, 7.8, 7.6, 29]}, "conductivity_over_relaxation_time_by_axis_1e18_per_ohm_m_s": {"a": {"300 K": [0.16, 0.52, 5.0, 48], "600 K": [3.5, 3.3, 5.4, 45], "900 K": [11, 11, 11, 43]}, "c": {"300 K": [0.0057, 0.016, 0.14, null], "600 K": [0.18, 0.16, 0.14, null], "900 K": [1.2, 1.2, 0.77, null]}}, "undoped_seebeck_coefficient_microvolt_per_K": {"300 K": 161, "600 K": 88, "900 K": 62}, "undoped_seebeck_coefficient_with_scattering_by_density_of_states_microvolt_per_K": {"300 K": 330, "600 K": 180, "900 K": 136}, "undoped_seebeck_coefficient_by_axis_microvolt_per_K": {"a": {"300 K": 160, "600 K": 81, "900 K": 46}, "c": {"300 K": 214, "600 K": 340, "900 K": 354}}, "undoped_conductivity_over_relaxation_time_1e18_per_ohm_m_s": {"300 K": 0.13, "600 K": 2.4, "900 K": 8.0}, "undoped_conductivity_over_relaxation_time_by_axis_1e18_per_ohm_m_s": {"a": {"300 K": 0.19, "600 K": 3.6, "900 K": 11}, "c": {"300 K": 0.0071, "600 K": 0.19, "900 K": 1.2}}, "undoped_carriers_of_each_sign_per_cm3": {"300 K": 8.8e+17, "600 K": 2e+19, "900 K": 7.9e+19}, "fermi_level_above_the_conduction_band_bottom_eV": {"300 K": [-0.13, -0.08, -0.02, 0.07], "600 K": [-0.18, -0.17, -0.1, 0.05], "900 K": [-0.21, -0.21, -0.16, 0.01]}, "conductivity_mass_in_electron_masses": {"300 K": [0.83, 0.83, 0.83, 0.87], "600 K": [0.89, 0.89, 0.9, 0.93], "900 K": [0.97, 0.97, 0.97, 1.0]}, "seebeck_mass_in_electron_masses": {"300 K": [4.6, 4.6, 4.6, 4.1], "600 K": [3.9, 3.9, 3.9, 3.6], "900 K": [3.5, 3.5, 3.5, 3.3]}, "highest_power_factor_over_relaxation_time_1e10_W_per_m_K2_s": {"300 K": 45, "600 K": 86, "900 K": 110}, "doping_at_that_power_factor_per_cm3": {"300 K": 5e+20, "600 K": 1e+21, "900 K": 1e+21}, "seebeck_coefficient_at_that_power_factor_microvolt_per_K": {"300 K": -161, "600 K": -168, "900 K": -194}, "gap_of_these_bands_eV": 0.2}, "ground_state": {"method": "r²SCAN+rVV10", "program": "dft", "energy_above_hull_meV_per_atom": 6, "magnetic_order": "none"}, "notes_on_the_results": {"notes": ["The undoped crystal's own electrons and holes change the coefficient by 10 μV/K or more up to 10¹⁹ per cm³ at 300 K, up to 10²⁰ at 600 K and up to 10²¹ at 900 K, and the second set's often at heavier doping and lower temperature too. Those values, of which some even have their sign reversed, hang on the gap, and on giving electrons and holes the same relaxation time. r²SCAN usually makes a gap too narrow. HSE06 gives these bands a gap of 0.68 eV.", "The bands have a gap of 0.20 eV, against a gap of 0.24 eV without spin–orbit coupling.", "Within 0.3 eV of their bottom, the conduction bands have minima at M (3 valleys) and at L (3 valleys, 0.02 eV higher). Valleys with a barrier of under 15 meV between them count as one. Where two bands cross, the interpolation can make the crossing look like a valley.", "The sums count the calculated bands' states within 1.2 eV of the band edges, with BoltzTraP2's limit on the Fermi function's argument (fd._FD_XMAX) set to 60. For the second set, our script finds the mean squared velocity at each energy in bins of 0.005 meV, on up to eight randomly shifted k-meshes.", "BoltzTraP2 interpolated the bands from 240 k-points that symmetry leaves distinct, and misses further points near the edges by about 2 meV. The crystal's lattice planes lie up to 11.7 Å apart, so each k-point near a band edge was put on a line of 16 across the zone, at right angles to those planes. As a check, the sums were repeated with lines of half as many, and with a Fourier series that is smoother from one line to the next, and on a coarser mesh of the interpolated bands, each time with other random shifts. That changes the given tables of Seebeck coefficients and conductivities by 5% or less, with a coefficient's size taken as at least 86 μV/K and at most 500. Any that it changes by over 5%, or doesn't give, is null, as is an axis's coefficient wherever its conductivity is. So is any mass or power factor that rests on one, or itself changes by over 10%, or whose best doping isn't settled.", "The values without an axis are for grains of all orientations side by side. It can conduct under 5% as well along c as it does at best, so the coefficient there is of little use, and a few carriers of the other sign can set it.", "The highest power factor is sought among the dopings of 10¹⁷ to 10²¹ per cm³ that give the coefficient the carriers' own sign, and leave the Fermi level within 0.5 eV of the gap. At 600 and 900 K it is still rising at one of those limits.", "The remaining notes are on the crystal's structure and ground state.", "The crystal lies 6 meV per atom above another structure of this formula, one from the Materials Project in space group P-3m1.", "In r²SCAN+rVV10, a gap as narrow as this crystal's is often half the real one, or less."]}, "run_times": {"this_property": ["r²SCAN single point, 2 runs (6 atoms): 6 s (98 k-points) and 10 s (484 k-points) on 4 vCPUs (AMD EPYC).", "r²SCAN single point with band energies, 2 runs (6 atoms, 243 k-points): 7 s (bands at 16 k-points) and 13 s (bands at 109 k-points) on 4 vCPUs (AMD EPYC).", "r²SCAN+SOC single point with band energies, 2 runs (6 atoms, 243 k-points): 9 s (bands at 48 k-points) and 14 s (bands at 93 k-points) on 16 vCPUs (Intel Xeon).", "r²SCAN+SOC single point with band energies (6 atoms, 243 k-points, bands at 13 k-points): 18 s on 4 vCPUs (Intel Xeon).", "r²SCAN+SOC single point with band energies (6 atoms, 243 k-points, bands at 132 k-points): 1.7 min on 4 vCPUs (Intel Xeon).", "BoltzTraP2, band interpolation and Boltzmann transport, 4 runs (6 atoms, 22 bands): from 29 s to 2.2 min (both of those: 240 irreducible k-points) on 4 vCPUs (AMD EPYC), summing to 3.8 min.", "BoltzTraP2, band interpolation and search for valleys (6 atoms, 22 bands, 114 irreducible k-points): 6 s on 4 vCPUs (AMD EPYC).", "Together these used 32 vCPU-minutes."]}}